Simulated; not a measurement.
{"about": "The threshold displacement energy is the least kinetic energy that one atom of a crystal has to be given for a defect to be left behind. It decides which ions and electrons damage the crystal in plasma etching, ion implantation and electron microscopy, and it depends strongly on the direction of the kick.", "case": "Si, bonded to 4 N, in Si3N4 (β-Si₃N₄ structure), kicked in one direction (about 3° off the line of one of its bonds, towards that neighbour, 3° from pointing at a bonded neighbour)", "series": ["Displacing Si, bonded to 4 N, in Si3N4 (β-Si₃N₄ structure), as the kick's direction (indexed in hexagonal axes) changes", "Displacing an atom A, bonded to 4 X, in crystals A3X4 of the β-Si₃N₄ structure, with the kick's direction fixed (about 3° off the line of one of its bonds, towards that neighbour, 3° from pointing at a bonded neighbour), as the crystal changes"], "method": "Born–Oppenheimer molecular dynamics in r²SCAN, in VASP (plane waves to 400 eV, the PAW files Si_GW, N_GW_new, the Γ point alone, no spin, and Gaussian smearing of 0.1 eV), in a cell of 182 atoms at the lattice constants of r²SCAN. One atom of the relaxed crystal is given the kick, and our own velocity Verlet integrator moves the atoms on VASP's forces. Friction on the half of the atoms that lie farthest from the kick stands in for the rest of the crystal. A trajectory ends once every atom is back on a site of its own element, though not necessarily its first one, or once the damage has stopped changing. What is left is then relaxed, and counts as damage if an atom is still out of place and the cell lies over 0.5 eV above the perfect one. The kick is raised in strides of 20%, or more while no atom gets far, and the first stride that leaves damage is halved. Where an atom first went over 1.8 bonds and came back, at under two thirds of the threshold, the kicks 9.5% on either side are tried too.", "limits": "The nuclei are classical and start at rest, with no thermal or zero-point motion, which would blur the threshold. The electrons stay in their lowest state without spin, so excited states and doping play no part. The cell as a whole is neutral, though a vacancy and an interstitial in it can take opposite charges. Damage counts as lasting if it's still there at the end, however small the barrier to its healing, so much of it may not survive at room temperature. A stronger kick doesn't always leave more damage, and a narrow window of damage can be missed between the kicks that were tried, or below them.", "tests_of_the_method": "The cell's size, the friction and the rules for ending a trajectory were tested without DFT, on 180 thresholds in eight classical models of Si, diamond, SiC, GaN, CdTe, quartz and MgO, against longer runs in cells of about 4,000 atoms with no friction, and with the damage relaxed in both. Of the thresholds for any damage, 60% were the same and 86% within 20%, but 8% differed by over a factor of 1.5, and those for a vacancy and an interstitial did about as well. In the same models a search in steps of 9.5% found a lower window of damage in a tenth of the cases, a median 30% lower. The PAW files' errors at short range are from two free atoms' energy in r²SCAN, in VASP at 400 eV, less that with all electrons, in PySCF. Of 24 relaxed vacancy–interstitial pairs that were drawn at random (in Al2O3, AlN, GaAs, Ge, MgO, Si3N4, SiC, SiGe, SiO2), and run for 0.5 ps at about 250 K, 24 lasted. ", "lab_check": "In crystals of this sort these thresholds haven't been checked against measurements. In oxides, the same method's least thresholds for O came out 60% and 72% under two measured ones.", "crystal_in_r²SCAN": {"name": "Si3N4 (β-Si₃N₄ structure)", "axes_in_which_directions_are_indexed_Å": {"a": [7.602, 0.0, 0.0], "b": [-3.801, 6.584, 0.0], "c": [0.0, 0.0, 2.905]}, "volume_per_atom_Å³": 10.39, "masses_Da": {"Si": 28.08, "N": 14.01}, "shortest_distance_between_the_supercell's_images_Å": 13.2, "the_struck_atom's_bonds_Å": {"N": [1.73, 1.73, 1.74, 1.74]}, "the_struck_atom's_Bader_charge": 3.08, "mean_Bader_charges": {"Si": 3.08, "N": -2.31}}, "direction": {"name": "about 3° off the line of one of its bonds, towards that neighbour, 3° from pointing at a bonded neighbour", "unit_vector": [0.899, -0.437, -0.007], "atoms_near_its_line": [{"element": "N", "ahead_Å": 1.73, "aside_Å": 0.09}, {"element": "Si", "ahead_Å": 2.51, "aside_Å": 1.63}, {"element": "Si", "ahead_Å": 2.67, "aside_Å": 1.36}, {"element": "N", "ahead_Å": 4.22, "aside_Å": 1.32}]}, "threshold_displacement_energy_in_r²SCAN": {"for_any_lasting_damage": {"eV": 21.6, "between_eV": [20.6, 22.6]}, "for_a_vacancy_and_an_interstitial": {"eV": 21.6, "between_eV": [20.6, 22.6]}, "about": "Each is the middle of the two kicks that it lies between. The second needs an empty site: one that is left over when as many sites as possible are each given an atom of their own, within 0.8 of their shortest bond, or 0.65 for an atom of another element that has a nearer site. The second is usually sought up to three times the first, or 153 eV. The first also counts switched bonds and swapped atoms, if they cost over 0.5 eV. Either counts damage among any of the crystal's elements, and not only the struck one."}, "kicks_tried_in_r²SCAN": [{"kick_eV": 11.9, "outcome": "no damage: the crystal healed", "farthest_move_of_the_struck_atom_Å": 0.64, "most_kinetic_energy_of_another_atom_eV": 5.8, "fs": 69, "steps": 32, "drift_in_energy_as_percent_of_the_kick": 0.8}, {"kick_eV": 14.3, "outcome": "no damage: the crystal healed", "farthest_move_of_the_struck_atom_Å": 0.69, "most_kinetic_energy_of_another_atom_eV": 7.3, "fs": 79, "steps": 37, "drift_in_energy_as_percent_of_the_kick": 0.3}, {"kick_eV": 17.2, "outcome": "no damage: the crystal healed", "farthest_move_of_the_struck_atom_Å": 0.75, "most_kinetic_energy_of_another_atom_eV": 9.1, "fs": 123, "steps": 58, "drift_in_energy_as_percent_of_the_kick": 0.5}, {"kick_eV": 20.6, "outcome": "no damage: the crystal healed", "farthest_move_of_the_struck_atom_Å": 1.31, "most_kinetic_energy_of_another_atom_eV": 11.4, "fs": 184, "steps": 85, "drift_in_energy_as_percent_of_the_kick": 1.2}, {"kick_eV": 22.6, "outcome": "damage (empty sites: 1 N; atoms between sites or sharing one: 1 N and 2 Si; atoms that are shifted, but keep their neighbours: 1 Si)", "farthest_move_of_the_struck_atom_Å": 1.33, "most_kinetic_energy_of_another_atom_eV": 12.8, "stored_energy_eV": 9.28, "fs": 321, "steps": 121, "drift_in_energy_as_percent_of_the_kick": 0.6}, {"kick_eV": 24.8, "outcome": "damage (empty sites: 1 N; atoms between sites or sharing one: 1 N and 2 Si; atoms that are shifted, but keep their neighbours: 1 Si)", "farthest_move_of_the_struck_atom_Å": 1.33, "most_kinetic_energy_of_another_atom_eV": 14.2, "stored_energy_eV": 9.28, "fs": 286, "steps": 109, "drift_in_energy_as_percent_of_the_kick": 0.8}], "course_of_the_weakest_damaging_kick_in_r²SCAN": {"kick_eV": 22.6, "columns": ["fs", "the struck atom's distance from its site, Å", "its kinetic energy, eV", "the cell's potential energy, eV"], "rows": [[3.61, 0.43, 16.55, 5.54], [5.45, 0.6, 8.56, 10.22], [7.47, 0.72, 2.62, 8.99], [10.97, 0.81, 0.4, 9.01], [16.29, 0.84, 0.12, 12.14], [24.18, 0.76, 0.78, 13.38], [37.58, 0.5, 0.72, 15.72], [55.97, 0.24, 0.37, 15.73], [83.86, 0.46, 1.08, 14.9], [122.43, 1.29, 0.11, 14.82], [184.24, 1.1, 0.2, 14.1], [275.46, 0.28, 0.06, 13.09]], "highest_potential_energy": {"eV": 16.91, "as_percent_of_the_kick": 75, "fs": 64.4, "the_struck_atom's_distance_from_its_site_Å": 0.12}, "most_kinetic_energy_of_another_atom": {"element": "N", "eV": 12.77, "fs": 9.3}, "closest_approaches_Å": {"N–N": 1.29, "N–Si": 1.23, "Si–Si": 2.34}, "error_of_the_PAW_files_for_two_free_atoms_that_close_as_percent_of_the_kick": {"N–N": 0.2, "N–Si": 0.0}}, "what_it_leaves_in_r²SCAN": {"kick_eV": 22.6, "the_struck_atom_ends": "on its own site, 0.8 Å from its start", "empty_sites": [{"element": "N", "from_the_struck_atom's_site_Å": 1.73}], "atoms_out_of_place": 4, "those_atoms": [{"atom": "another N (number 12)", "moved_Å": 2.49, "nearest_site": "N", "from_that_site_Å": 2.29, "from_the_nearest_empty_site_or_its_periodic_image_Å": 4.51, "neighbours_Å": [["Si", 1.69], ["Si", 1.76], ["Si", 1.78]]}, {"atom": "another Si (number 4)", "moved_Å": 1.11, "nearest_site": "Si", "from_that_site_Å": 1.11, "from_the_nearest_empty_site_or_its_periodic_image_Å": 2.84, "neighbours_Å": [["N", 1.69], ["N", 1.74], ["N", 1.75], ["N", 1.75], ["Si", 2.77], ["Si", 2.77]], "note": "It keeps the neighbours that it started with."}, {"atom": "another Si (number 129)", "moved_Å": 0.88, "nearest_site": "Si", "from_that_site_Å": 0.88, "from_the_nearest_empty_site_or_its_periodic_image_Å": 5.67, "neighbours_Å": [["N", 1.74], ["N", 1.75], ["N", 1.75], ["N", 1.76]]}, {"atom": "another Si (number 56)", "moved_Å": 0.84, "nearest_site": "Si", "from_that_site_Å": 0.84, "from_the_nearest_empty_site_or_its_periodic_image_Å": 5.44, "neighbours_Å": [["N", 1.73], ["N", 1.74], ["N", 1.75], ["N", 1.78]]}], "atoms_that_took_a_like_atom's_site": 1, "stored_energy_eV": 9.28, "stored_as_percent_of_the_kick": 41}, "energies_by_method": {"about": "Single points in VASP, without spin, on the r²SCAN structures from the kick of 22.6 eV, each less the perfect cell's energy in the same method. They show how far the methods agree on the energies behind the threshold, and aren't thresholds themselves.", "potential_energy_of_its_highest_frame": {"r²SCAN": {"eV": 16.91}, "PBEsol": {"eV": 15.45, "percent_over_r²SCAN": -8.6}, "RPBE": {"eV": 15.48, "percent_over_r²SCAN": -8.5}, "HSE06": {"eV": 17.35, "percent_over_r²SCAN": 2.6}, "with_other_settings": {"r²SCAN on four k-points": {"eV": 16.88, "percent_over_r²SCAN": -0.2}, "r²SCAN at 900 eV, with the PAW files Si_GW, N_h_GW": {"eV": 16.95, "percent_over_r²SCAN": 0.2}}, "the_methods_agree_on_its_sign": true}, "energy_stored_in_the_relaxed_damage": {"r²SCAN": {"eV": 9.28}, "PBEsol": {"eV": 8.85, "percent_over_r²SCAN": -4.7}, "RPBE": {"eV": 8.95, "percent_over_r²SCAN": -3.6}, "HSE06": {"eV": 9.29, "percent_over_r²SCAN": 0.0}, "with_other_settings": {"r²SCAN on four k-points": {"eV": 9.28, "percent_over_r²SCAN": 0.0}, "r²SCAN at 900 eV, with the PAW files Si_GW, N_h_GW": {"eV": 9.3, "percent_over_r²SCAN": 0.2}}, "the_methods_agree_on_its_sign": true}, "spin": "In r²SCAN, a start from parallel moments on the atoms around the damage finds no lower state with spin."}, "projectiles_from_r²SCAN's_threshold_for_any_damage": {"about": "The least energy with which each could hand a free atom of this element 21.6 eV, in one head-on collision. These aren't a real ion's thresholds: it loses energy on its way in and pushes on several atoms at once, but in a compound can hand on more by way of another element's atom.", "ions_eV": {"H": 161.0, "He": 49.5, "B": 26.9, "F": 22.4, "Ar": 22.3, "As": 27.2, "Xe": 37.2}, "electron_keV": 226.0}, "structures": {"about": "Lengths are in Å, positions are Cartesian, and atoms are counted from 0.", "primitive_cell": {"symbols": ["Si", "Si", "Si", "Si", "Si", "Si", "N", "N", "N", "N", "N", "N", "N", "N"], "cell": [[7.6021, 0.0, 0.0], [-3.8011, 6.5836, 0.0], [0.0, 0.0, 2.9051]], "positions": [[-1.592, 5.0628, 2.1788], [5.3931, 1.5208, 0.7263], [3.5885, 3.9102, 0.7263], [0.2125, 2.6735, 2.1788], [1.3795, 5.431, 2.1788], [2.4215, 1.1527, 0.7263], [0.0, 4.3891, 2.1788], [3.8011, 2.1945, 0.7263], [2.3935, 0.2036, 2.1788], [1.4075, 6.38, 0.7263], [-2.428, 4.6126, 0.7263], [6.229, 1.9711, 2.1788], [2.7806, 4.409, 2.1788], [1.0204, 2.1746, 0.7263]]}, "struck_atom_of_the_primitive_cell": 0, "supercell_in_primitive_vectors": [[2, 1, 0], [1, -1, 1], [1, 0, -4]], "struck_atom_of_the_supercell": {"number": 0, "starts_at": [-1.592, 5.063, 2.179]}, "supercell_after_the_kick_of_22.6_eV": {"symbols": ["Si", "Si", "Si", "Si", "Si", "Si", "N", "N", "N", "N", "N", "N", "N", "N", "Si", "Si", "Si", "Si", "Si", "Si", "N", "N", "N", "N", "N", "N", "N", "N", "Si", "Si", "Si", "Si", "Si", "Si", "N", "N", "N", "N", "N", "N", "N", "N", "Si", "Si", "Si", "Si", "Si", "Si", "N", "N", "N", "N", "N", "N", "N", "N", "Si", "Si", "Si", "Si", "Si", "Si", "N", "N", "N", "N", "N", "N", "N", "N", "Si", "Si", "Si", "Si", "Si", "Si", "N", "N", "N", "N", "N", "N", "N", "N", "Si", "Si", "Si", "Si", "Si", "Si", "N", "N", "N", "N", "N", "N", "N", "N", "Si", "Si", "Si", "Si", "Si", "Si", "N", "N", "N", "N", "N", "N", "N", "N", "Si", "Si", "Si", "Si", "Si", "Si", "N", "N", "N", "N", "N", "N", "N", "N", "Si", "Si", "Si", "Si", "Si", "Si", "N", "N", "N", "N", "N", "N", "N", "N", "Si", "Si", "Si", "Si", "Si", "Si", "N", "N", "N", "N", "N", "N", "N", "N", "Si", "Si", "Si", "Si", "Si", "Si", "N", "N", "N", "N", "N", "N", "N", "N", "Si", "Si", "Si", "Si", "Si", "Si", "N", "N", "N", "N", "N", "N", "N", "N"], "cell": [[11.4032, 6.5836, 0.0], [11.4032, -6.5836, 2.9051], [7.6021, 0.0, -11.6204]], "positions": [[-2.27, 5.39, 2.18], [5.44, 1.5, 0.73], [3.58, 3.83, 0.7], [0.3, 2.02, 2.17], [2.35, 5.97, 2.18], [2.5, 1.08, 0.69], [2.74, 4.28, 2.18], [3.83, 2.14, 0.71], [2.35, 0.19, 2.18], [1.47, 6.42, 0.74], [-2.48, 4.67, 0.7], [6.24, 1.94, 2.17], [3.91, 6.62, 2.18], [1.04, 2.07, 0.69], [6.03, 5.09, -6.53], [13.04, 1.49, -8.0], [11.18, 3.83, -7.97], [7.81, 2.68, -6.53], [9.0, 5.43, -6.6], [10.1, 1.08, -7.95], [7.6, 4.39, -6.67], [11.43, 2.14, -7.98], [9.98, 0.17, -6.51], [9.07, 6.42, -8.0], [5.12, 4.67, -7.96], [13.83, 1.97, -6.53], [10.33, 4.33, -6.54], [8.64, 2.08, -7.96], [6.01, 5.07, -3.62], [12.99, 1.51, -5.08], [11.18, 3.9, -5.09], [7.82, 2.68, -3.63], [8.99, 5.43, -3.66], [10.02, 1.14, -5.08], [7.6, 4.39, -3.67], [11.4, 2.18, -5.08], [9.98, 0.2, -3.63], [9.02, 6.37, -5.12], [5.18, 4.62, -5.09], [13.82, 1.98, -3.62], [10.38, 4.4, -3.64], [8.62, 2.18, -5.09], [6.02, 5.05, -0.7], [12.99, 1.52, -2.17], [11.18, 3.91, -2.18], [7.82, 2.67, -0.72], [8.98, 5.42, -0.74], [10.02, 1.15, -2.18], [7.61, 4.38, -0.76], [11.4, 2.19, -2.18], [9.99, 0.21, -0.72], [9.02, 6.37, -2.2], [5.17, 4.62, -2.17], [13.83, 1.96, -0.72], [10.38, 4.41, -0.73], [8.62, 2.18, -2.18], [5.31, 5.53, 2.18], [12.99, 1.52, 0.74], [11.18, 3.92, 0.73], [7.78, 2.78, 2.17], [8.9, 5.4, 2.17], [10.01, 1.17, 0.72], [7.58, 4.42, 2.17], [11.4, 2.2, 0.73], [10.01, 0.22, 2.18], [9.04, 6.39, 0.7], [5.11, 4.63, 0.7], [13.82, 2.02, 2.18], [10.41, 4.47, 2.17], [8.61, 2.17, 0.73], [13.61, 5.06, -6.57], [20.53, 1.58, -8.01], [18.78, 3.96, -8.0], [15.4, 2.69, -6.54], [16.57, 5.44, -6.54], [17.59, 1.22, -8.03], [15.2, 4.4, -6.52], [18.95, 2.23, -8.0], [17.51, 0.27, -6.54], [16.64, 6.39, -7.99], [12.71, 4.63, -7.97], [21.31, 2.04, -6.54], [17.98, 4.43, -6.54], [16.18, 2.18, -8.0], [13.6, 5.07, -3.65], [20.54, 1.58, -5.06], [18.79, 3.95, -5.09], [15.39, 2.69, -3.62], [16.58, 5.44, -3.63], [17.6, 1.21, -5.05], [15.19, 4.4, -3.63], [18.96, 2.23, -5.08], [17.6, 0.22, -3.63], [16.62, 6.39, -5.08], [12.76, 4.62, -5.1], [21.42, 2.02, -3.64], [17.98, 4.42, -3.62], [16.19, 2.19, -5.07], [13.62, 5.03, -0.74], [20.61, 1.52, -2.2], [18.8, 3.91, -2.18], [15.42, 2.66, -0.71], [16.58, 5.42, -0.73], [17.62, 1.17, -2.17], [15.21, 4.37, -0.73], [19.01, 2.19, -2.18], [17.6, 0.21, -0.73], [16.61, 6.38, -2.17], [12.77, 4.6, -2.19], [21.44, 1.96, -0.74], [17.99, 4.41, -0.73], [16.22, 2.17, -2.17], [13.6, 5.02, 2.19], [20.6, 1.51, 0.7], [18.8, 3.91, 0.72], [15.42, 2.68, 2.21], [16.58, 5.43, 2.18], [17.63, 1.15, 0.73], [15.21, 4.39, 2.16], [19.01, 2.19, 0.72], [17.67, 0.19, 2.17], [16.61, 6.36, 0.72], [12.78, 4.61, 0.71], [21.44, 1.98, 2.16], [17.97, 4.39, 2.16], [16.22, 2.16, 0.74], [21.31, 4.98, -6.52], [28.21, 1.5, -8.03], [26.35, 3.9, -8.02], [23.03, 1.8, -6.54], [24.12, 5.39, -6.53], [25.31, 1.17, -8.02], [22.84, 4.36, -6.53], [26.66, 2.23, -8.01], [25.41, 0.3, -6.54], [24.24, 6.36, -7.99], [20.38, 4.61, -7.98], [29.05, 1.95, -6.54], [25.68, 4.5, -6.53], [23.88, 2.14, -8.02], [21.21, 5.06, -3.63], [28.2, 1.5, -5.05], [26.34, 3.9, -5.05], [23.03, 2.69, -3.66], [24.17, 5.45, -3.62], [25.31, 1.17, -5.05], [22.8, 4.4, -3.6], [26.66, 2.23, -5.07], [25.26, 0.2, -3.63], [24.25, 6.38, -5.07], [20.38, 4.61, -5.08], [29.04, 1.99, -3.63], [25.56, 4.4, -3.61], [23.88, 2.14, -5.05], [21.22, 5.07, -0.72], [28.2, 1.52, -2.17], [26.4, 3.91, -2.17], [23.02, 2.67, -0.74], [24.19, 5.43, -0.7], [25.22, 1.15, -2.18], [22.81, 4.39, -0.68], [26.61, 2.2, -2.18], [25.19, 0.21, -0.73], [24.21, 6.38, -2.16], [20.38, 4.62, -2.17], [29.03, 1.98, -0.72], [25.59, 4.41, -0.72], [23.82, 2.18, -2.19], [21.23, 5.09, 2.18], [28.2, 1.52, 0.73], [26.4, 3.91, 0.73], [23.02, 2.68, 2.17], [24.2, 5.43, 2.24], [25.23, 1.15, 0.71], [22.81, 4.39, 2.31], [26.61, 2.19, 0.72], [25.22, 0.17, 2.15], [24.22, 6.37, 0.77], [20.39, 4.62, 0.74], [29.04, 1.96, 2.18], [25.54, 4.34, 2.18], [23.83, 2.18, 0.73]]}}, "run_times": ["r²SCAN relaxation of the crystal's own cell in VASP (14 atoms): 129 s on 16 vCPUs (Intel Xeon).", "r²SCAN relaxation in VASP (182 atoms): 429 s on 32 vCPUs (AMD EPYC).", "a leg of a r²SCAN trajectory in VASP, 10 runs (182 atoms): 468 to 3,719 s each on 32 vCPUs (AMD EPYC, Intel Xeon).", "r²SCAN relaxation after a trajectory, in VASP, 2 runs (182 atoms): 1,146 to 2,233 s each on 32 vCPUs (AMD EPYC).", "single points in VASP (r²SCAN, PBEsol, RPBE), 3 runs (182 atoms): 200 to 2,126 s each on 32 vCPUs (AMD EPYC, Intel Xeon).", "single point in VASP (r²SCAN), 7 runs (182 atoms): 175 to 580 s each on 32 vCPUs (AMD EPYC, Intel Xeon).", "single points in VASP (r²SCAN, HSE06), 3 runs (182 atoms): 1,029 to 1,430 s each on 32 vCPUs (AMD EPYC, Intel Xeon).", "r²SCAN single point in VASP, with Bader's charges by critic2 (182 atoms): 214 s on 32 vCPUs (AMD EPYC)."]}